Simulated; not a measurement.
{"formula": "TiCoSn", "space_group": "F-43m", "property": "relaxed structure and ground state", "method": {"name": "r²SCAN+D3", "program": "dft", "in_general": "The crystal is relaxed with density functional theory in a plane-wave PAW code, using r²SCAN+D3, with spin. That is r²SCAN, a meta-GGA functional, with the D3(BJ) correction for dispersion forces. DFT starts from a learned potential's guess (PET-MAD or PET-OMat) where that lies near the starting structure, and from the starting structure too where the guess goes far. A few collinear magnetic orders are tried wherever a moment survives, and the relaxation keeps the starting symmetry unless such an order lowers it. All this is at 0 K, for perfectly ordered crystals, without zero-point energy, spin–orbit coupling or a Hubbard U. D3 adds an attraction between pairs of atoms, whose strength goes by their elements and their numbers of neighbours. It is used with Becke–Johnson damping and without its three-body term. D4 has one, but its pair terms differ too, since they depend on charges and have other fitted numbers. In the binding between layers, chains or molecules, that difference outweighed the triples in about half of 38 crystals that we compared. For some elements the pairs' strength can change abruptly with the number of neighbours, which put steps of up to 75 meV per atom in the energies of their measured crystals as we scaled the cells. Such steps turned up with Cr, Mn, Fe, Co, Ni, Ge, Mo, Tc, Ru, Pd, In, Sn, W, Re, Tl and Pb, though seldom with some of them.", "caveats": ["Grey tin, the reference for Sn, really lies about 0.02 eV per atom below white tin, the metal (Mehl et al., arXiv:2010.07168), and r²SCAN makes that 0.13. So a metal's formation energy can be about 0.1 eV too high for each Sn atom, as our fit to measured intermetallics also finds, with a wide scatter. That changes its energy above competing phases only as far as elemental Sn is one of those competing phases.", "In our tests, without D3, r²SCAN made most magnetic metals' net moments too large, a few by over half. A weak moment can be several times too large, and even a large one may not be real.", "r²SCAN puts the magnetic metals Cr, Fe and Co too low in energy beside many of their compounds, so one that has been made can seem unstable, most of all where that element is among its competing phases. In our tests, the formation energies of CoSb, Co₂P, Zr₂Co, HfCo₂, FeGe, FeSi and Cr₃Si lay about 0.1 to 0.2 eV per atom above measured ones, but those of Pt's alloys with Cr or Fe (CrPt₃, FePt, FePt₃ and Fe₃Pt) lay about as far below."]}, "notes": ["r²SCAN puts the magnetic metals Cr, Fe and Co too low in energy beside many of their compounds, so one that has been made can seem unstable, most of all where that element is among its competing phases. In our tests, the formation energies of CoSb, Co₂P, Zr₂Co, HfCo₂, FeGe, FeSi and Cr₃Si lay about 0.1 to 0.2 eV per atom above measured ones, but those of Pt's alloys with Cr or Fe (CrPt₃, FePt, FePt₃ and Fe₃Pt) lay about as far below. Grey tin, the reference for Sn, really lies about 0.02 eV per atom below white tin, the metal (Mehl et al., arXiv:2010.07168), and r²SCAN makes that 0.13. So a metal's formation energy can be about 0.1 eV too high for each Sn atom, as our fit to measured intermetallics also finds, with a wide scatter. That changes its energy above competing phases only as far as elemental Sn is one of those competing phases.", "In our tests, without D3, r²SCAN made most magnetic metals' net moments too large, a few by over half. A weak moment can be several times too large, and even a large one may not be real.", "The dispersion term of r²SCAN+D3 can change abruptly with an atom's number of neighbours. As we scaled measured crystals' cells, this put steps of up to 15 meV per atom in the energies of some with Co, and of up to 6 meV per atom in the energies of some with Sn. We didn't check this crystal or its elements' references for such a step. One could make its cell and energy wrong."], "caution": "Some of these results are doubtful; see the notes after them.", "values": {"volume_Å3_per_atom": 17.13, "density_g_per_cm3": 7.29, "formation_energy_eV_per_atom": -0.297, "band_gap_eV": 0.0, "magnetic_order": "ferrimagnetic", "net_spin_moment_μB_per_formula_unit": 0.54, "largest_atomic_spin_moment_μB": 1.11}, "structure": {"cell": {"a": 5.902}, "sites": [["Ti", "4a", 0, 0, 0], ["Co", "4c", 0.25, 0.25, 0.25], ["Sn", "4b", 0.5, 0.5, 0.5]], "relaxed_in": "r²SCAN+D3", "starting_structure": "a calculated one from the Materials Project", "before_relaxation": {"space_group": "F-43m", "cell": {"a": 5.951}, "sites": [["Ti", "4a", 0, 0, 0], ["Co", "4c", 0.25, 0.25, 0.25], ["Sn", "4b", 0.5, 0.5, 0.5]]}}, "notes_on_the_results": {"notes": ["Relaxed TiCoSn: space group F-43m, 3 atoms in the primitive cell, 17.13 Å³ per atom, 7.29 g/cm³", "Neighbours: Ti has 4 Co at 2.56 Å and 6 Sn at 2.95 Å. Co has 4 Ti at 2.56 Å and 4 Sn at 2.56 Å. Sn has 4 Co at 2.56 Å and 6 Ti at 2.95 Å.", "Formation energy: −0.297 eV per atom, from ω-Ti (space group P6/mmm; r²SCAN+D3 puts this form 22 meV per atom lower than hcp Ti), ferromagnetic fcc Co (space group Fm-3m; r²SCAN+D3 puts this form 24 meV per atom lower than hcp Co) and grey Sn (space group Fd-3m).", "Magnetism: ferrimagnetic, with a net moment of 0.54 μB per formula unit (μ₀M = 0.122 T). Spins are opposed in 2/3 of the Co–Co pairs at 4.17 Å and in none at 5.90 Å. The moments within atomic spheres, whose radii are about 0.4 of each atom's shortest bond and so grow with it, are Ti 0.24; Co 1.11 and −0.82 μB.", "This is the lowest state found from ten collinear starts. On the structure relaxed from parallel spins, rougher runs with fewer k-points give the states these energies in meV per Co, by the share of pairs that are opposed: this order (half of Co–Ti at 2.55 Å, 2/3 of Co–Co at 4.16 Å and half of Co–Ti at 4.88 Å), −18.5; 2/3 of Co–Co at 4.16 Å (no moment on Ti), −16.1; parallel (0.5 μB on Co), 0. With each relaxed and with the full k-points, this state lies 25 meV per Co below parallel spins. The list leaves out further states, from +8.3 up.", "This order shifts atoms by up to 0.04 Å, which is averaged out in the structure above.", "Band gap (r²SCAN+D3): none, so it is a metal. The density of states at the Fermi level, averaged over about 0.1 eV, is 0.92 per eV per atom. Its spin polarisation is 9%, in favour of the majority spin."]}, "run_times": {"this_calculation": ["The learned potential PET-OMat, first guess at the structure, which DFT may not use (3 atoms): 9 s on 4 vCPUs (AMD EPYC).", "r²SCAN+D3 single point, 12 runs: from 6 s (3 atoms, 6×6×6 k-mesh, spin-polarised) to 58 s (12 atoms, 6×6×6 k-mesh, spin-polarised, light settings) on 4 vCPUs (Intel Xeon), summing to 5.5 min.", "r²SCAN+D3 single point, 2 runs (spin-polarised): 22 s (6 atoms, 2,048 k-points) and 34 s (12 atoms, 1,024 k-points) on 16 vCPUs (Intel Xeon).", "r²SCAN+D3 relaxation, 2 runs (3 atoms, 9×9×9 k-mesh, spin-polarised): 24 s (7 steps) and 27 s (8 steps) on 4 vCPUs (Intel Xeon).", "r²SCAN+D3 relaxation, 3 runs (spin-polarised): from 7 s (6 atoms, 392 k-points, 4 steps) to 2.6 min (12 atoms, 256 k-points, 7 steps) on 16 vCPUs, summing to 2.8 min.", "r²SCAN+D3 single point, 2 runs (12 atoms, spin-polarised, light settings): 32 s (216 k-points) and 2.2 min (6×6×6 k-mesh) on 16 vCPUs.", "r²SCAN+D3 single point, with its SCF unconverged (12 atoms, 6×6×6 k-mesh, spin-polarised, light settings): 8.8 min on 4 vCPUs (Intel Xeon).", "r²SCAN+D3 single point with band energies (6 atoms, 864 k-points, bands at 207 k-points, spin-polarised): 23 s on 16 vCPUs (Intel Xeon).", "s-dftd3, D3 dispersion energies at several volumes (3 atoms): 1 s on 4 vCPUs (AMD EPYC).", "Together these used 2.9 vCPU-hours."]}}